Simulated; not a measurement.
{"formula": "CoC2O4·4H2O", "space_group": "P-1", "property": "Bader charges", "method": {"name": "r²SCAN+U+rVV10 (U = 2.3 eV on Co), with Bader's analysis of the density", "program": "our DFT code", "known_error": "In our tests on over 100 crystals, our DFT code's and VASP's mean charges of an element differed by 0.01 e in the median, and by about 0.3 e at most, in perchlorates, where our DFT code's match a calculation with all the electrons."}, "notes": ["A Bader charge is not an oxidation state: in a salt it's usually smaller, and in an alloy it also counts how the atoms share the space.", "Our own script averages the atoms' charges, and gives any maximum of the density on a bond between two like atoms of a non-metal or metalloid to those atoms.", "The remaining notes are on the crystal's structure and ground state.", "In our tests on oxides, the gap in r²SCAN with a U missed measured ones by 0.5 eV on average, and was about as often too wide as too narrow.", "r²SCAN+U+rVV10 can choose the wrong magnetic order, or give one to a crystal that really has none."], "values": {"mean_charges_e": {"Co": 1.47, "H": 0.63, "C": 1.76, "O": -1.26}, "mean_basin_volumes_Å3": {"Co": 9.4, "H": 1.8, "C": 4.5, "O": 16.6}}, "structure": {"cell": {"a": 5.989, "b": 8.63, "c": 10.998, "alpha": 68.26, "beta": 80.62, "gamma": 72.47}, "sites": [["Co", "1a", 0, 0, 0], ["Co", "2i", 0.0158, 0.3549, 0.3162], ["H", "2i", 0.2329, 0.5589, 0.1293], ["H", "2i", 0.3153, 0.8207, 0.601], ["H", "2i", 0.3035, 0.7785, 0.2826], ["H", "2i", 0.3135, 0.4023, 0.933], ["H", "2i", 0.3108, 0.0516, 0.8001], ["H", "2i", 0.3072, 0.0952, 0.5898], ["H", "2i", 0.3326, 0.5242, 0.2622], ["H", "2i", 0.3159, 0.7238, 0.4996], ["H", "2i", 0.3448, 0.1427, 0.9002], ["H", "2i", 0.4627, 0.3552, 0.6591], ["H", "2i", 0.4701, 0.7457, -0.0019], ["H", "2i", 0.4695, 0.0432, 0.3402], ["C", "2i", 0.061, 0.735, 0.8927], ["C", "2i", 0.0913, 0.4185, 0.5385], ["C", "2i", 0.1058, 0.1025, 0.1964], ["O", "2i", 0.1158, 0.6027, 0.8611], ["O", "2i", 0.1309, 0.7475, 0.9898], ["O", "2i", 0.1512, 0.4152, 0.6435], ["O", "2i", 0.1579, 0.9679, 0.1675], ["O", "2i", 0.1667, 0.3005, 0.4896], ["O", "2i", 0.1752, 0.1169, 0.2926], ["O", "2i", 0.2761, 0.7247, 0.5894], ["O", "2i", 0.2845, 0.4675, 0.2122], ["O", "2i", 0.2917, 0.0503, 0.8902], ["O", "2i", 0.3612, 0.9799, 0.6553], ["O", "2i", 0.3665, 0.6675, 0.3513], ["O", "2i", 0.3814, 0.2774, 0.9663]], "relaxed_in": "r²SCAN+U+rVV10 (U = 2.3 eV on Co)", "starting_structure": "a calculated one from the Materials Project"}, "ground_state": {"method": "r²SCAN+U+rVV10", "program": "our DFT code", "energy_above_hull_meV_per_atom": 29, "magnetic_order": "antiferromagnetic"}, "run_times": {"this_property": ["Our DFT code, r²SCAN+U+rVV10 single point with Bader charges (114 atoms, 48 k-points, spin-polarised): 5.8 min on 16 vCPUs (Intel Xeon)."]}}